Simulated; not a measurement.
{"formula": "Ag2BeSiO4", "space_group": "Pca2_1", "property": "band gap under pressure", "method": {"name": "r²SCAN, from cells of slightly less and more volume with the shape and atoms relaxed, at 0 K", "program": "dft", "known_error": "In our tests of r²SCAN on nine mostly stiff crystals without moments, the gap's dE/d ln V was on average 1.0 eV from the measured one and its dE/dP 7 meV per GPa, though a soft crystal's error per GPa can be many times that."}, "notes": ["The remaining notes are on the crystal's structure and ground state.", "r²SCAN puts Cu's and Ag's filled d levels too high, so such a compound's gap is typically 0.8 to 1.5 eV too narrow, and can close."], "caution": "Some of these results are doubtful; see the notes after them.", "structure": {"cell": {"a": 10.041, "b": 4.912, "c": 14.408}, "sites": [["Ag", "4a", 0.0056, 0.0174, 0], ["Ag", "4a", 0.0073, 0.5003, 0.3813], ["Ag", "4a", 0.2433, 0.0108, 0.6297], ["Ag", "4a", 0.2401, 0.5018, 0.7493], ["Be", "4a", 0.0053, 0.0327, 0.2505], ["Be", "4a", 0.2393, 0.4909, 0.5057], ["Si", "4a", 0.0095, 0.5334, 0.1312], ["Si", "4a", 0.2435, -0.0077, 0.8766], ["O", "4a", 0.0078, 0.7884, 0.6554], ["O", "4a", 0.0079, 0.2879, 0.7258], ["O", "4a", 0.1046, 0.3717, 0.5564], ["O", "4a", 0.1145, 0.8709, 0.821], ["O", "4a", 0.1496, 0.1018, 0.2996], ["O", "4a", 0.1578, 0.5905, 0.0876], ["O", "4a", 0.1959, 0.2441, 0.9434], ["O", "4a", 0.1938, 0.7468, 0.4393]], "relaxed_in": "r²SCAN", "starting_structure": "a calculated one from the Materials Project"}, "values": {"gap_slope_with_pressure_meV_per_GPa": 6.7, "gap_slope_with_log_volume_eV": -0.85, "least_direct_gap_slope_with_log_volume_eV": -0.85, "hydrostatic_bulk_modulus_GPa": 127}, "ground_state": {"method": "r²SCAN", "program": "dft", "energy_above_hull_meV_per_atom": 26, "band_gap_eV": 1.23, "magnetic_order": "none"}, "notes_on_the_results": {"notes": ["With 2% less and more volume (steps of 0.02 in ln V), and the shape and atoms relaxed, the pressure changes by +2.64 and −2.44 GPa, which is a bulk modulus of 127 GPa. Each 1% of volume changes a by 0.24%, b by 0.38% and c by 0.38%.", "The r²SCAN gap changes by +20 meV when squeezed and by −14 meV when stretched, so dE/d ln V is −0.85 eV and dE/dP is 6.7 meV per GPa.", "The gap stays direct, so the least direct gap has nearly the same slope.", "Its elastic constants didn't settle whether the structure is mechanically stable, and these results are for it with its symmetry kept.", "A slope of under 1 eV in the volume is within the method's error, so even its sign is unsure."]}, "run_times": {"this_property": ["r²SCAN relaxation in a fixed cell, 8 runs (64 atoms, 60 k-points): from 1.9 min to 4.1 min (both of those: 5 steps) on 16 vCPUs (Intel Xeon), summing to 22 min.", "r²SCAN single point with band energies, 3 runs (64 atoms, 16 k-points, bands at 48 k-points): 50 s to 1.9 min each on 16 vCPUs (Intel Xeon), summing to 3.9 min.", "Together these used 6.9 vCPU-hours."]}}